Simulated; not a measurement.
{"formula": "YN", "space_group": "Fm-3m", "property": "point defect", "of": {"defect": "Si on N's site"}, "method": {"name": "r²SCAN supercell at one k-point, searched from several starting structures in PBEsol, corrected for its size, and set against HSE06's band edges", "program": "VASP 6.6.1, with our DFT code for the band edges and the permittivity, and pydefect 0.10.1 for the correction", "known_error": "Twenty-four acceptors' levels were 0.26 eV from measured ones on average, and mostly too deep; formation energies were 0.5 eV off for Schottky and Frenkel pairs, nearly all in halides, and a like calculation of neutral oxygen vacancies was 0.8 eV off."}, "notes": ["N₂ is taken as no richer than at 1000 K and 1 bar, and all else is at 0 K."], "caution": "Some of these results are doubtful; see the notes after them.", "structure": {"cell": {"a": 4.896}, "sites": [["Y", "4a", 0, 0, 0], ["N", "4b", 0.5, 0.5, 0.5]], "relaxed_in": "r²SCAN", "starting_structure": "a measured one from the Crystallography Open Database"}, "values": {"host_band_gap_eV": 1.1, "stable_charges": [1, 0, -1], "further_charges_may_be_stable": true, "transition_levels": [{"charges": "+1/0", "above_valence_band_eV": null, "below_conduction_band_eV": null}, {"charges": "0/-1", "above_valence_band_eV": 1.09, "below_conduction_band_eV": 0.0}], "formation_energy_with_fermi_level_at_valence_band_top_eV": {"+1": null, "0": 4.42, "-1": 5.51}, "formation_energy_with_fermi_level_in_mid_gap_eV": null, "growth_for_these_energies": {"favours_the_defect": "most", "chemical_potentials_from_elements_at_0_K_eV": {"Si": -1.36, "N": -3.48}, "in_equilibrium_with": ["solid YSi from the Materials Project"]}, "unpaired_electrons": {"+1": 2, "0": 1, "-1": 0}}, "ground_state": {"method": "r²SCAN", "program": "our DFT code", "energy_above_hull_meV_per_atom": 0, "magnetic_order": "none"}, "notes_on_the_results": {"notes": ["Charges from +3 to −1 were calculated, in a supercell of 54 atoms whose images lie 10.4 Å apart. There, at one mean-value k-point, away from Γ, VASP relaxed 15 defect structures with PBEsol, and then, with r²SCAN, the best at each charge that the defect held. A relaxation stops, often at its first step in the second functional, once it is predicted to gain under 4 meV more in the first or 8 meV in the second, and that gain is counted. One that runs out of steps may have up to 50 meV left. The size correction (after Kumagai and Oba) uses a static permittivity of 79.", "Aligned by the mean electrostatic potential, HSE06's valence-band top lies 0.49 eV below r²SCAN's, and its conduction-band bottom 0.02 eV above r²SCAN's, whose gap is 0.59 eV with the supercell's settings. Unless it is said below, a deep level stays put while those edges move, so its depth changes by that edge's shift.", "It isn't clear whether one of its orbitals shifts with a band edge from r²SCAN to HSE06, which leaves its donor level (between 0.35 and 0.76 eV below the conduction-band bottom) unsettled.", "At a charge of −1, it has 6 Y at 2.60 Å, where N had 6 Y at 2.45 Å. At a charge of 0, with one unpaired electron and 31% of the atoms' spin on one Si, it has 6 Y at 2.61 to 2.64 Å, where N had 6 Y at 2.45 Å. At a charge of +1, with two unpaired electrons, it has 6 Y at 2.64 Å, where N had 6 Y at 2.45 Å. At a charge of +3, it has 1 N at 1.79 Å and 2 Y at 2.50 Å, where N had 6 Y at 2.45 Å (of which 4 Y are now 2.72 to 2.99 Å away), and lies 0.6 Å off the site, and one N atom has moved 1.0 Å towards the defect's site.", "Not every starting structure settled in the search for a distortion that traps an electron at a charge of +3, so a lower state at a charge of +2 may have been missed.", "The energy at a charge of +3 turns on whether one of its orbitals shifts with a band edge from r²SCAN to HSE06, so neither that nor its levels are settled. Whether a charge more positive than +1 is stable isn't known, since that turns on an energy that this method can't give.", "These numbers aren't settled, and are only for information. With the Fermi level at the valence-band top, the formation energy came out at 3.51 eV at a charge of +3, 3.74 eV at +2 and 3.67 eV at +1. Counted from the valence-band top, the runs put the level (+3/+1) at 0.08 eV and the level (+1/0) at 0.75 eV. In mid-gap the formation energy came out at 4.22 eV.", "The level (0/−1) lies inside r²SCAN's own conduction band, and would leave the gap if it moved with that edge to HSE06's. The level (0/−1) lies so near the conduction-band bottom that the charge −1 may not be stable. Each charge's spin was chosen in PBEsol, at a k-point that splits degenerate levels, so a higher one may be the true one. Only the nearest neighbours are listed, so longer bonds may be left out.", "The remaining notes are on the crystal's structure and ground state.", "At its size, the gap in r²SCAN is typically 20 to 40% too narrow, by our tests, and can be under half the real one."]}, "run_times": {"this_property": ["Our DFT code, r²SCAN single point (2 atoms, 7×7×7 k-mesh): 4 s on 4 vCPUs (AMD EPYC).", "Our DFT code, HSE06 single point (2 atoms, 8×8×8 k-mesh): 4 s on 16 vCPUs (AMD EPYC).", "Our DFT code, r²SCAN single point with band energies (2 atoms, 9×9×9 k-mesh, bands at 4 k-points): 7 s on 4 vCPUs (Intel Xeon).", "Our DFT code, r²SCAN DFPT Γ-point phonons, permittivity and Born charges with their ground state (2 atoms, 9×9×9 k-mesh, 15×15×15 k-mesh for the density and further k-points of its own for the field's response): 22 s on 4 vCPUs (Intel Xeon).", "pydefect, finite-size charge corrections, 17 runs: 2 to 3 s each on 4 vCPUs, summing to 38 s.", "Its runs, timed or not, include those on the perfect crystal, and any on an element, but not those behind its hull of competing phases."]}}